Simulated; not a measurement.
{"formula": "Ca2Pd4GeSb3", "space_group": "P-4m2", "property": "Mössbauer parameters", "of": {"nucleus": "121Sb"}, "method": {"name": "r²SCAN", "program": "dft", "known_error": "In our tests its isomer shifts missed 16 measured ones by 0.5 mm/s on average, and its quadrupole couplings missed 83 measured ones of various elements, three of them Sb's, by 10% in the median."}, "notes": ["The parameters are for atoms at rest. Velocities are for the γ ray of 37.13 keV. The coupling is eQVzz, for the ground level's tabulated quadrupole moment Q of −543 mb (Stone, IAEA, INDC(NDS)-0833, 2021). A site's number counts its element's sites in the structure's order.", "The isomer shift is against InSb, from the density at the nucleus by a straight line that is fitted to the measured shifts of 16 sites. In our tests that line put InSb itself at +0.47 mm/s, and not at zero. How well it ranks similar crystals hasn't been tested.", "Spin–orbit coupling is left out, which can move the gradients at and beside Sb. In our tests it moved some heavy elements' by next to nothing, and Bi's in Bi₂Se₃ by over half."], "caution": "Some of these results are doubtful; see the notes after them.", "values": {"sites": {"Sb1": {"isomer_shift_mm_per_s": 0.25, "quadrupole_coupling_mm_per_s": 5.61, "Vzz_1e21_V_per_m2": -12.8, "asymmetry": 0, "Vzz_axis": "along c"}, "Sb2": {"isomer_shift_mm_per_s": 1.6, "quadrupole_coupling_mm_per_s": -0.8, "Vzz_1e21_V_per_m2": 1.83, "asymmetry": 0.7, "Vzz_axis": "along c (towards a neighbouring Pd)"}}, "mean_isomer_shift_mm_per_s": 1.15}, "structure": {"cell": {"a": 4.463, "c": 10.861}, "sites": [["Ca", "2g", 0, 0.5, 0.2464], ["Pd", "1a", 0, 0, 0], ["Pd", "1b", 0.5, 0.5, 0], ["Pd", "2g", 0, 0.5, 0.627], ["Ge", "1c", 0.5, 0.5, 0.5], ["Sb", "1d", 0, 0, 0.5], ["Sb", "2g", 0, 0.5, 0.8653]], "relaxed_in": "r²SCAN", "starting_structure": "a calculated one from the Alexandria database"}, "ground_state": {"method": "r²SCAN", "program": "dft", "energy_above_hull_meV_per_atom": 45, "magnetic_order": "none"}, "notes_on_the_results": {"notes": ["At Sb2, a coarser mesh of k-points changes the quadrupole coupling by 0.04 mm/s.", "By Löwdin's projections, Sb1's valence shell holds 1.59 s and 3.43 p electrons, of which the p orbital along the axis of Vzz holds 1.29 electrons, and the two across it 1.07 each on average; Sb2's valence shell holds 1.56 s and 3.68 p electrons, of which the p orbital along the axis of Vzz holds 1.18 electrons, and the two across it 1.25 each on average. These counts move charge from anions to cations, so they compare only between sites with like neighbours, and to about 0.03 electron. In our tests such counts followed large changes of a gradient, but not always those of about 10%. In a few test crystals an s electron was worth about −19 mm/s of shift, and a p electron +1."]}, "run_times": {"this_property": ["r²SCAN single point with electric field gradients (10 atoms, 1,960 k-points): 34 s on 16 vCPUs (AMD EPYC).", "r²SCAN single point with electric field gradients (10 atoms, 800 k-points): 66 s on 4 vCPUs (AMD EPYC).", "r²SCAN single point (10 atoms, 384 k-points): 54 s on 4 vCPUs (AMD EPYC).", "Together these used 17 vCPU-minutes."]}}